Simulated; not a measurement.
{"formula": "Cs2RbTl3Br6", "space_group": "C2/m", "property": "Bader charges", "method": {"name": "r²SCAN+rVV10, with Bader's analysis of the density", "program": "our DFT code", "known_error": "In our tests on over 100 crystals, our DFT code's and VASP's mean charges of an element differed by 0.01 e in the median, and by about 0.3 e at most, in perchlorates, where our DFT code's match a calculation with all the electrons."}, "notes": ["A Bader charge is not an oxidation state: in a salt it's usually smaller, and in an alloy it also counts how the atoms share the space.", "Our own script averages the atoms' charges, and gives any maximum of the density on a bond between two like atoms of a non-metal or metalloid to those atoms.", "The values leave out spin–orbit coupling.", "The remaining notes are on the crystal's structure and ground state.", "Without spin–orbit coupling, the gap in r²SCAN+rVV10 of a halide of Tl or Pb is typically about 10% too narrow.", "With spin–orbit coupling a gap in r²SCAN+rVV10 is usually too narrow, so it needn't be nearer the real one than the gap without."], "structure": {"cell": {"a": 21.026, "b": 4.844, "c": 9.681, "beta": 102.41}, "sites": [["Cs", "4i", 0.3337, 0, 0.6738], ["Rb", "2a", 0, 0, 0], ["Tl", "2c", 0, 0, 0.5], ["Tl", "4i", 0.333, 0, 0.17], ["Br", "4i", 0.1605, 0, 0.5903], ["Br", "4i", 0.1656, 0, 0.0597], ["Br", "4i", 0.4931, 0, 0.2509]], "relaxed_in": "r²SCAN+rVV10", "starting_structure": "a calculated one from the Alexandria database"}, "values": {"mean_charges_e": {"Cs": 0.83, "Rb": 0.84, "Tl": 0.68, "Br": -0.75}, "mean_basin_volumes_Å3": {"Cs": 39.6, "Rb": 29.9, "Tl": 34.3, "Br": 43.8}}, "ground_state": {"method": "r²SCAN+rVV10", "program": "our DFT code", "energy_above_hull_meV_per_atom": 42, "magnetic_order": "none"}, "run_times": {"this_property": ["Our DFT code, r²SCAN+rVV10 single point with Bader charges (12 atoms, 96 k-points): 11 s on 16 vCPUs (Intel Xeon)."]}}